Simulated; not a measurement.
{"formula": "Ir", "space_group": "P6_3/mmc", "property": "relaxed structure and formation energy", "method": {"name": "r²SCAN", "program": "dft", "known_error": "On elements in our tests, it missed measured volumes by 1.5% on average. Its competing phases and elements may have used one too. Put on one zero, their energies agreed within 0.13 meV per atom in nine of ten, but about one magnetic run in fifty ended in another state."}, "notes": ["A learned potential took the relaxation's first steps, and DFT finished it. No distortion of lower symmetry was looked for, except any that an order of spins or orbitals brings, so the crystal may be unstable against one.", "The values with spin–orbit coupling rest on a further run, with no atom moved. All the others leave it out.", "The hull is built from a list of measured and predicted phases of these elements, in the same method. Most of those were relaxed by a learned potential and then loosely by DFT, which in a few left the potential's cell as it was.", "In our tests the cohesive energies of 22 transition metals missed by 0.4 eV per atom on average, and a compound carries its elements' errors in proportion.", "The states at the Fermi level are averaged over about 0.1 eV.", "A label such as Ir1 counts that element's sites, in the structure's order.", "The formation energy is relative to fcc Ir."], "structure": {"cell": {"a": 2.721, "c": 8.878}, "sites": [["Ir", "2a", 0, 0, 0], ["Ir", "2c", "1/3", "2/3", 0.25]], "relaxed_in": "r²SCAN", "before_relaxation": {"source": "a calculated one from the Open Quantum Materials Database", "space_group": "P6_3/mmc", "cell": {"a": 2.736, "c": 8.906}, "sites": [["Ir", "2a", 0, 0, 0], ["Ir", "2c", "1/3", "2/3", 0.25]]}}, "values": {"formation_energy_eV_per_atom": 0.04, "energy_above_hull_meV_per_atom": 40, "cohesive_energy_eV_per_atom": 7.08, "band_gap_eV": 0.0, "states_at_fermi_level_per_eV_per_atom": 0.94, "unenhanced_sommerfeld_coefficient_mJ_per_K2_per_mol_of_atoms": 2.23, "density_g_per_cm3": 22.43, "volume_Å3_per_atom": 14.23, "magnetic_order": "none", "formation_energy_with_spin_orbit_eV_per_atom": 0.04, "band_gap_with_spin_orbit_eV": 0.0, "states_at_fermi_level_with_spin_orbit_per_eV_per_atom": 0.99, "dimensions_of_bonding": 3, "is_polar": false, "nearest_neighbours_Å": {"Ir–Ir": 2.72}, "neighbours": {"Ir1": "12 Ir at 2.72 Å [cuboctahedron]", "Ir2": "12 Ir at 2.72 Å [anticuboctahedron]"}}, "measured": ["Measured on Ir (fcc, Fm-3m): Sommerfeld coefficient 3.2 mJ/(K²·mol of atoms).", "Measured on Ir (Fm-3m): Sommerfeld coefficient 3.14 mJ/(K²·mol of atoms).", "Measured on Ir (fcc, Fm-3m): Sommerfeld coefficient 3.1 mJ/(K²·mol of atoms).", "Measured on Ir (phase not stated): band gap 0 eV (metallic, no gap).", "Measured on Ir (fcc, Fm-3m): band gap 0 eV (a metal, no gap).", "Measured on Ir (Fm-3m): cohesive energy 6.94 eV per atom (0 K).", "Measured on Ir (Fm-3m): cohesive energy 690 kJ/mol (enthalpy of atomisation at 298 K).", "Measured on Ir (fcc, Fm-3m): cohesive energy 6.93 eV per atom (0 K).", "Measured on Ir (cubic, Fm-3m): density 22.5 g/cm³.", "Measured on Ir (fcc, Fm-3m): density 22420 kg/m³ (290 K).", "Measured on Ir (fcc, Fm-3m): density 22.5 g/cm³ (293 K).", "Measured on Ir (Fm-3m): volume 14.15 Å³/atom (diffraction)."], "notes_on_the_results": {"notes": ["Another structure of this formula, a measured one (COD 9008470) in space group Fm-3m, lies 40 meV per atom below the crystal. That structure has a formation energy of 0.000 eV per atom and 14.2 Å³ per atom, and is listed with 1 atom in its primitive cell. On its own mesh of k-points, that structure's gap is zero in r²SCAN.", "No lower state came from starting with parallel or opposed spins."]}, "run_times": {"relaxation_and_ground_state": ["The learned potential PET-MAD, first guess at the structure, which DFT may not use (4 atoms): 10 s on 4 vCPUs (Intel Xeon).", "r²SCAN single point, 7 runs: from 6 s (4 atoms, 243 k-points, spin-polarised) to 14 s (8 atoms, 392 k-points, spin-polarised, light settings) on 4 vCPUs (AMD EPYC), summing to 60 s.", "r²SCAN relaxation (4 atoms, 980 k-points, 5 steps): 8 s on 4 vCPUs (AMD EPYC).", "r²SCAN relaxation (4 atoms, 4,608 k-points, 5 steps): 11 s on 16 vCPUs (AMD EPYC).", "r²SCAN single point with band energies (4 atoms, 980 k-points, bands at 305 k-points): 10 s on 4 vCPUs (AMD EPYC).", "r²SCAN single point with density of states (4 atoms, 3,087 k-points): 12 s on 4 vCPUs (AMD EPYC).", "r²SCAN+SOC single point with density of states (4 atoms, 3,087 k-points): 13 s on 16 vCPUs (AMD EPYC).", "Together these used 13 vCPU-minutes."]}}